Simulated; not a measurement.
{"formula": "Cr3C2", "space_group": "Pnma", "property": "magnetic moments under pressure", "method": {"name": "r²SCAN, from cells of slightly less and more volume with the shape and atoms relaxed, at 0 K", "program": "dft", "known_error": "In our tests of r²SCAN on three strongly magnetic metals, the net moment's fall with pressure was within 12% of the measured one in two of them, but three times too small in YFe₂, and in 29 crystals whose d ln m/d ln V was 1 or more, another meta-GGA found no magnetic order in half, and typically differed by a factor of two in the rest."}, "notes": ["The remaining notes are on the crystal's structure and ground state.", "A crystal with this formula and space group has been made, but this one began from another, predicted structure, and needn't have the same arrangement of atoms.", "r²SCAN puts the magnetic metals Cr, Fe and Co too low in energy beside many of their compounds, so one that has been made can seem unstable, most of all where that element is among its competing phases.", "r²SCAN can give a metal moments that are too large, or that the real one lacks, and can choose the wrong order."], "caution": "The crystal's structure or ground state is in some doubt; see the notes after the results.", "values": {"log_moment_slope_with_log_volume": 3.98, "hydrostatic_bulk_modulus_GPa": 238}, "measured": ["Measured: bulk modulus 319 GPa (polycrystal, ultrasonic interferometry).", "Measured: bulk modulus 292 GPa (powder, synchrotron XRD in a diamond anvil cell to 44.5 GPa)."], "structure": {"cell": {"a": 8.005, "b": 2.786, "c": 7.992}, "sites": [["Cr", "4c", 0.0608, 0.25, 0.135], ["Cr", "4c", 0.2081, 0.25, 0.8174], ["Cr", "4c", 0.3846, 0.25, 0.0697], ["C", "4c", 0.3104, 0.25, 0.4984], ["C", "4c", 0.4673, 0.25, 0.8257]], "relaxed_in": "r²SCAN", "starting_structure": "a calculated one from the Alexandria database"}, "ground_state": {"method": "r²SCAN", "program": "dft", "energy_above_hull_meV_per_atom": 16, "magnetic_order": "antiferromagnetic"}, "notes_on_the_results": {"notes": ["With 2% less and more volume (steps of 0.02 in ln V), and the shape and atoms relaxed, in the same magnetic order, the pressure changes by +4.99 and −4.53 GPa, which is a bulk modulus of 238 GPa. Each 1% of volume changes a by 0.36%, b by 0.30% and c by 0.35%.", "The integral of the spin density's size, which is 0.84 μB per atom, changes by −8.18% when squeezed and by +7.75% when stretched, so d ln m/d ln V is 3.98.", "The remaining notes are on the crystal's structure and ground state.", "The crystal lies 16 meV per atom above another structure of this formula, a measured one (COD 9009906) in space group Pnma too but with its atoms arranged differently."]}, "run_times": {"this_property": ["r²SCAN relaxation in a fixed cell, 6 runs (20 atoms, 500 k-points, spin-polarised): from 59 s (2 steps) to 2.6 min (6 steps) on 16 vCPUs (AMD EPYC), summing to 10 min."]}}